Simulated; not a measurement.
{"material": "an amorphous solid of 50.4% CaO, 27.3% Al₂O₃, 9.2% BaO, 2.2% Y₂O₃, 4.8% B₂O₃, 6.2% MgO by moles", "nominal_atomic_percent": {"Al": 18.02, "B": 3.15, "Ba": 3.04, "Ca": 16.63, "Mg": 2.04, "O": 55.66, "Y": 1.46}, "how_its_cells_were_made": "The learned potential PET-MAD-S 1.6 cooled 6 melts of about 97 atoms (starting temperature 3400 to 4200 K) at 95 to 110 K/ps, with its pressure corrected to DFT's, to 45% of their starting temperature, and then to 300 K in a few ps. VASP, in r²SCAN+rVV10 without spin, then relaxed each glass's atoms and volume at 0 K. Springs kept the hot anions from pairing. So fast a quench leaves more disorder than a real glass has, and the composition may really crystallise or unmix.", "cell": "Number 1 of 6. One cell's values scatter about the glass's.", "atoms_in_the_cell": {"Al": 18, "B": 3, "Ba": 3, "Ca": 17, "Mg": 2, "O": 55, "Y": 1}, "structure": {"method": "A learned potential's quench, last relaxed in r²SCAN+rVV10 by our DFT code.", "cubic_cell_side_angstrom": 11.107, "positions_angstrom": {"Al": [[8.91, 4.58, 8.65], [5.53, 2.68, 1.31], [5.97, 5.03, 7.82], [3.28, 6.26, 9.11], [11.03, 6.81, 10.22], [5.83, 4.92, 4.65], [10.56, 3.02, 6.5], [0.64, 4.92, 1.26], [8.35, 5.9, 3.11], [8.1, 1.43, 8.96], [0.94, 2.16, 0.49], [5.25, 1.88, 4.2], [10.97, 9.73, 4.0], [2.65, 9.01, 5.35], [4.49, 8.06, 7.62], [11.06, 0.96, 9.02], [7.82, 3.11, 2.9], [3.64, 5.37, 0.77]], "B": [[5.97, 0.68, 10.52], [0.29, 7.67, 5.92], [5.49, 2.06, 8.0]], "Ba": [[3.17, 10.95, 2.68], [7.32, 10.59, 3.19], [8.47, 6.94, 6.17]], "Ca": [[3.14, 0.22, 9.62], [10.09, 10.77, 6.42], [1.62, 7.44, 2.63], [2.68, 5.53, 6.17], [7.15, 9.53, 9.22], [9.0, 2.33, 0.44], [3.79, 3.37, 9.82], [2.74, 3.61, 3.25], [10.76, 1.88, 3.7], [9.59, 7.9, 1.47], [6.84, 5.94, 10.88], [4.95, 7.44, 3.24], [0.53, 10.06, 0.23], [0.9, 4.17, 9.29], [1.34, 8.63, 8.42], [7.62, 2.68, 6.0], [2.18, 1.3, 6.15]], "Mg": [[5.12, 10.93, 6.56], [10.86, 5.18, 4.36]], "O": [[4.15, 5.28, 4.43], [10.7, 8.31, 6.91], [9.4, 4.27, 6.98], [6.4, 3.3, 4.04], [0.1, 6.52, 0.85], [3.64, 8.12, 9.17], [2.72, 10.02, 0.29], [4.36, 1.34, 7.85], [2.98, 7.87, 6.63], [9.39, 0.37, 8.5], [7.13, 3.42, 1.31], [8.95, 4.26, 3.57], [0.62, 3.47, 5.24], [8.66, 3.0, 9.38], [4.37, 3.95, 1.51], [4.78, 6.31, 7.71], [1.1, 5.15, 2.93], [0.29, 2.34, 7.91], [6.73, 1.41, 7.84], [1.11, 10.84, 8.58], [10.89, 3.53, 0.64], [2.78, 4.72, 8.27], [3.63, 2.15, 4.66], [5.36, 1.42, 2.5], [2.01, 2.12, 10.21], [7.38, 0.72, 10.44], [0.65, 0.07, 4.69], [6.16, 0.79, 5.19], [3.64, 6.93, 1.49], [0.15, 9.31, 2.33], [4.45, 5.57, 10.33], [6.82, 6.22, 3.99], [8.11, 6.34, 1.49], [10.5, 8.47, 10.27], [1.5, 6.63, 9.46], [9.33, 9.73, 4.58], [8.71, 1.64, 2.65], [9.58, 1.77, 5.76], [5.78, 9.18, 7.3], [5.43, 9.29, 2.1], [0.5, 6.33, 5.83], [7.41, 5.5, 8.69], [10.11, 5.51, 9.49], [6.54, 4.74, 6.22], [5.5, 3.39, 8.31], [5.25, 1.8, 10.88], [3.18, 8.58, 3.79], [6.51, 8.04, 10.5], [3.3, 10.49, 5.95], [2.11, 4.65, 0.32], [10.82, 1.03, 10.81], [0.89, 8.51, 4.94], [5.35, 10.65, 10.14], [9.67, 6.79, 3.81], [1.45, 1.86, 2.12]], "Y": [[4.58, 8.7, 0.2]]}}, "density": {"method": "The volume that VASP's r²SCAN+rVV10 gave after the learned potential's quench.", "known_error": "It was 4% from the measured density (root mean square) in 45 oxide glasses and dense films.", "g_per_cm3": 3.19}, "thermal_conductivity": {"method": "Calculated by the harmonic theory of Allen and Feldman, in r²SCAN+rVV10 without spin, by our plane-wave PAW DFT code. That relaxed the cell's atoms again at its volume, to 0.003 eV/Å, and found its force constants by perturbation theory, at 500 eV and Γ. They were interpolated to 4×4×4 wavevectors, with the long-ranged forces of the Born charges. A mode's diffusivity sums its couplings to the others by the heat flux, and we gave that sum's delta function a Gaussian's standard deviation of 1.2 meV, which is four spacings of the lower half of the modes. The modes have Bose–Einstein statistics, and the structure is frozen at every temperature. Anharmonicity, the long free paths of sound waves, any electrons' heat and a film's interfaces are left out.", "known_error": "It usually reads low, and it failed its check on films. For about 55 bulk oxide glasses at room temperature, it gave a median 0.8 of the measured value, and 0.65 to 1.1 for eight in ten. About a quarter of those were measured as diffusivities, which we multiplied by our own heat capacities. For 19 oxide and nitride films the median was 0.8 too, but that range was 0.5 to 1.6, and it predicted the changes between one laboratory's films no better than assuming none. In–Zn and In–Ga–Zn oxides read 0.45 to 0.75, and no oxide of Hf or Zr could be checked. Other temperatures are nearly unchecked, and the cold values can be much lower still, as Si₃N₄'s was at 100 K.", "at_300_k_w_per_m_k": 0.884, "along_x_y_and_z_at_300_k_w_per_m_k": [0.861, 0.866, 0.926], "by_temperature_w_per_m_k": {"100 K": 0.463, "150 K": 0.641, "200 K": 0.756, "250 K": 0.832, "300 K": 0.884, "400 K": 0.948, "500 K": 0.984, "600 K": 1.0}}, "dielectric_response": {"method": "Perturbation theory in r²SCAN+rVV10 by our DFT code, on a shifted 2×2×2 mesh, with the ions' part from the harmonic modes at Γ. One soft mode can dominate that part in a cell.", "known_error": "These weren't themselves checked against measurements. In 356 oxide cells both constants were a median 2% above those of a method in VASP, whose static constant erred by about 25% against measured oxides. That one was 1.6 to 1.8 times too high for five of nine films with much La or Zr, and only 0.4 to 0.6 of the four highest measured constants, those of Nb₂O₅, SrTa₂O₆, LaLuO₃ and a bismuth borate.", "electronic_dielectric_constant": 2.93, "static_dielectric_constant": 12.9, "mean_born_charges_e": {"Al": 2.49, "B": 2.05, "Ba": 2.58, "Ca": 2.32, "Mg": 1.96, "O": -1.92, "Y": 3.5}}, "run_times": ["r²SCAN+rVV10 relaxation, perturbation theory with a field and Allen–Feldman sums in our DFT code (99 atoms): 414 s on 16 vCPUs (AMD EPYC)."]}